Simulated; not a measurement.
{"material": "amorphous SiO₂/largely crystalline HfO₂ with an oxide layer of Y", "family": "dipole layers between amorphous silica and largely crystalline hafnia", "design": {"dopant": "Y", "codopant": null, "share": 50}, "added_cations_1e14_per_cm2": {"Y": 7.26}, "method": "Learned potentials made this structure. NEP89 quenched the two films, and PET-MAD relaxed them, and then, with every mass set to 25 u, melted the middle of the stack at 5000 K, held it at 3200 K for 4.5 ps, cooled it to 1400 K in 9 ps and then to 100 K, and relaxed it. r²SCAN at 500 eV (PAW, Γ point, dipole correction) then relaxed it for up to 12 steps, towards 0.12 eV/Å. Atoms tagged 0 stayed where the potentials put them, and those tagged 2 moved as one body. The undoped stacks' and crystalline oxides' values were calculated beforehand in the DFT code, with the same PAW files. A threshold shift is the vacuum step of a blank, which is the same stack with a layer of HfO₂, less this stack's.", "check_against_measurements": "This method missed its check: for six elements, differences between mean shifts were 0.32 V off, where 0.25 was allowed and predicting no change gives 0.44. That supports a large change's direction, and not its size. The other quantities are unchecked. Measured with Y alone, in other stacks: −0.14 V for 0.1 nm of its oxide, and −0.22 V for 0.7 nm (Zheng et al., IEEE Transactions on Electron Devices, 2022).", "limits": "There is no silicon channel, gate metal or fixed charge, and the layer was put at the interface by hand. The potentials have no explicit long-range electrostatics. PET-MAD's energies favour large dipoles more than r²SCAN's do, so it probably exaggerates differences between layers. The slab's free faces can set its gap. The melt's height is fixed by an assumed volume for each oxide, which the added thickness mostly repeats.", "note": "This is one small glass. Its step scatters from glass to glass by 0.6 to 1.2 V, depending on the layer, so only the mean of many is a prediction. A state's shares are as the DFT code divides it among the atoms, and another division would give other shares.", "zero_of_the_shifts": "The blank only adds HfO₂ to HfO₂, which should shift nothing, yet its vacuum step lies 0.26 ± 0.05 V from that of the stack with no layer, for an unknown cause. So the zero of these shifts is unsure by about that much, and those from the blank were mostly more negative than the measured ones.", "threshold_shift_of_all_cells_V": {"mean": -0.468, "standard_error": 0.07, "cells": 128, "mean_from_the_stack_with_no_layer": -0.203}, "r2SCAN": {"vacuum_step_hafnia_less_silica_eV": -1.004, "slab_gap_eV": 4.052, "highest_filled_state_shares": {"O": 0.96, "Si": 0.0, "Hf": 0.04, "Y": 0.0}, "lowest_empty_state_shares": {"O": 0.46, "Si": 0.01, "Hf": 0.42, "Y": 0.11}, "threshold_shift_V": -0.818, "largest_force_left_eV_per_angstrom": 0.112, "dopants": {"Y": {"effective_coordination_number": 5.48, "oxygen_bond_angstrom": 2.287, "share_of_its_oxygens_on_Si": 0.43, "share_of_its_oxygens_on_Hf": 0.68}}, "Si_O_Si_bridges": 41, "oxygens_on_one_Si": 14, "O_O_bonds": 0}, "structure_from_the_learned_potentials": {"cell_angstrom": [10.5, 10.5, 29.0], "elements": "O O Si O O O O O O Si Si Si Si O O Si O Si O O O Si Si O O Si O O Si O O O O Si O Si Si O O Si O O O O O O O O Si O O O Si O O O O Si Si Si Si O Si Si O O O O O Si O O Hf O O Hf O Hf Hf O O O Hf Hf O O Hf O Hf O Hf O O O Hf O Hf O O O O O Hf O O O O O O O O O O O O O O O O Hf O O Hf Hf O O O Hf O O Hf Hf O O O Hf O O Hf Hf O Hf Hf Hf Y O Y O O O Y O O Y Y Y O O Y O Y O O O", "tags": "11001001010010001110111011101010100111100110100101100101011000010011101021212121212121112222221211111221222211121111211111121122221122221221212211111111111111111111", "positions_angstrom": [[3.477, 6.811, 11.032], [4.378, 8.716, 9.729], [0.344, 5.976, 6.071], [9.718, 9.804, 5.26], [3.73, 3.884, 10.347], [4.152, 6.838, 7.758], [7.251, 0.693, 5.144], [2.231, 2.835, 12.589], [0.529, 8.757, 7.378], [6.654, 1.69, 10.33], [0.458, 9.596, 8.751], [3.5, 6.407, 6.331], [3.012, 8.408, 10.603], [6.832, 5.11, 6.621], [0.654, 3.058, 7.803], [5.507, 4.121, 6.49], [7.052, 0.3, 9.557], [9.334, 8.553, 11.196], [7.945, 5.565, 9.013], [6.113, 8.684, 7.764], [2.925, 2.106, 8.536], [7.34, 4.694, 10.226], [9.772, 5.588, 11.811], [4.323, 5.068, 5.874], [10.146, 9.062, 12.522], [10.24, 9.644, 14.036], [3.305, 8.081, 15.808], [5.189, 3.599, 7.998], [1.324, 2.026, 8.815], [5.562, 2.706, 5.618], [8.375, 4.722, 11.494], [8.28, 10.356, 7.347], [6.81, 1.888, 11.946], [6.818, 10.139, 8.031], [4.544, 0.043, 5.228], [4.888, 6.195, 11.578], [5.524, 4.719, 14.228], [5.024, 1.806, 10.062], [9.721, 9.329, 9.805], [5.759, 1.071, 5.781], [3.595, 9.379, 7.378], [5.694, 7.333, 12.412], [7.246, 3.125, 9.774], [9.48, 6.137, 7.001], [4.726, 5.026, 12.77], [8.721, 3.647, 7.352], [3.735, 7.748, 5.369], [1.745, 8.863, 9.631], [0.486, 8.895, 5.744], [0.951, 2.259, 10.366], [9.703, 6.982, 10.983], [1.92, 6.02, 6.549], [4.563, 8.34, 8.182], [10.286, 2.538, 12.851], [1.916, 9.595, 5.3], [7.984, 4.892, 18.349], [0.292, 7.362, 5.175], [6.627, 8.644, 12.726], [4.194, 2.95, 9.141], [8.717, 0.44, 5.876], [3.476, 9.358, 5.75], [0.119, 4.393, 5.592], [10.071, 3.192, 6.587], [0.862, 3.109, 11.743], [9.642, 1.796, 5.874], [0.574, 0.648, 8.374], [2.886, 9.189, 11.976], [1.248, 10.162, 14.32], [0.505, 4.636, 11.334], [8.234, 5.179, 7.488], [7.747, 8.764, 11.53], [5.866, 0.78, 7.377], [6.595, 5.913, 22.329], [8.499, 2.248, 19.088], [4.846, 7.027, 22.038], [5.158, 7.63, 16.501], [6.594, 4.54, 23.801], [3.739, 4.466, 16.94], [1.348, 3.25, 23.429], [10.242, 6.1, 16.406], [3.097, 4.541, 23.8], [6.658, 0.442, 20.15], [8.346, 8.5, 23.425], [5.043, 1.449, 15.735], [1.349, 9.755, 21.843], [5.436, 3.112, 16.88], [8.456, 0.045, 19.366], [10.299, 0.231, 20.132], [3.095, 5.913, 22.327], [3.096, 9.79, 23.801], [10.096, 0.667, 22.325], [10.096, 4.543, 23.802], [3.096, 2.1, 23.856], [6.596, 7.35, 23.854], [1.451, 9.367, 19.77], [1.348, 4.504, 21.845], [8.967, 4.047, 19.782], [9.95, 5.811, 20.252], [3.551, 1.06, 14.488], [8.659, 8.562, 18.999], [4.949, 5.71, 15.392], [8.344, 4.505, 21.846], [8.346, 3.249, 23.429], [6.531, 6.372, 20.174], [10.096, 2.102, 23.853], [3.095, 7.349, 23.852], [4.846, 1.778, 22.039], [10.096, 7.352, 23.853], [8.104, 0.257, 17.346], [0.978, 7.567, 18.968], [0.22, 3.973, 18.682], [8.344, 9.754, 21.841], [2.0, 5.66, 17.505], [3.408, 8.547, 19.805], [7.142, 4.724, 14.193], [2.98, 3.296, 18.321], [8.346, 7.029, 22.038], [4.038, 0.809, 17.45], [4.606, 6.145, 17.876], [7.705, 9.961, 15.538], [3.113, 5.799, 20.236], [7.033, 1.44, 15.247], [2.263, 1.441, 18.101], [6.596, 0.664, 22.329], [7.214, 7.238, 16.624], [5.73, 8.315, 18.469], [10.095, 9.793, 23.795], [1.347, 8.5, 23.425], [4.846, 9.751, 21.844], [1.348, 1.781, 22.038], [7.623, 7.012, 18.591], [1.308, 5.628, 19.423], [4.847, 4.502, 21.843], [6.597, 2.1, 23.855], [6.597, 9.791, 23.8], [4.847, 8.497, 23.428], [2.283, 3.954, 15.579], [8.346, 1.78, 22.038], [3.096, 0.664, 22.329], [0.521, 4.212, 16.642], [1.346, 7.03, 22.037], [4.641, 6.975, 19.735], [10.095, 5.915, 22.329], [4.847, 3.249, 23.427], [4.327, 2.778, 12.137], [7.458, 8.321, 14.125], [1.177, 7.857, 16.746], [5.67, 9.686, 15.878], [5.62, 9.838, 13.057], [9.829, 8.631, 15.292], [4.788, 10.249, 19.378], [1.481, 9.944, 17.872], [5.053, 3.148, 14.299], [3.574, 9.448, 13.92], [1.464, 1.888, 14.512], [8.221, 2.643, 13.577], [9.295, 3.479, 15.733], [2.792, 0.612, 19.994], [7.737, 2.737, 17.087], [9.839, 5.827, 13.373], [8.63, 6.452, 14.964], [9.104, 0.341, 14.237], [5.947, 5.459, 10.576], [0.987, 2.037, 16.685]]}, "structure_after_r2SCAN": {"cell_angstrom": [10.5, 10.5, 29.0], "elements": "O O Si O O O O O O Si Si Si Si O O Si O Si O O O Si Si O O Si O O Si O O O O Si O Si Si O O Si O O O O O O O O Si O O O Si O O O O Si Si Si Si O Si Si O O O O O Si O O Hf O O Hf O Hf Hf O O O Hf Hf O O Hf O Hf O Hf O O O Hf O Hf O O O O O Hf O O O O O O O O O O O O O O O O Hf O O Hf Hf O O O Hf O O Hf Hf O O O Hf O O Hf Hf O Hf Hf Hf Y O Y O O O Y O O Y Y Y O O Y O Y O O O", "tags": "11001001010010001110111011101010100111100110100101100101011000010011101021212121212121112222221211111221222211121111211111121122221122221221212211111111111111111111", "positions_angstrom": [[3.35, 6.699, 10.801], [4.333, 8.706, 9.729], [0.344, 5.976, 6.071], [9.718, 9.804, 5.26], [3.624, 3.835, 10.266], [4.152, 6.838, 7.758], [7.251, 0.693, 5.144], [2.106, 3.032, 12.514], [0.529, 8.757, 7.378], [6.583, 1.68, 10.296], [0.458, 9.596, 8.751], [3.5, 6.407, 6.331], [2.934, 8.313, 10.524], [6.832, 5.11, 6.621], [0.654, 3.058, 7.803], [5.507, 4.121, 6.49], [7.025, 0.296, 9.551], [9.179, 8.56, 11.071], [7.941, 5.547, 9.01], [6.113, 8.684, 7.764], [2.931, 2.055, 8.425], [7.258, 4.654, 10.16], [9.639, 5.607, 11.714], [4.323, 5.068, 5.874], [9.943, 9.096, 12.401], [10.034, 9.732, 13.886], [3.063, 8.152, 15.62], [5.189, 3.599, 7.998], [1.346, 2.01, 8.766], [5.562, 2.706, 5.618], [8.234, 4.714, 11.476], [8.28, 10.356, 7.347], [6.68, 1.916, 11.904], [6.818, 10.139, 8.031], [4.544, 0.043, 5.228], [4.757, 6.126, 11.38], [5.332, 4.788, 14.061], [4.967, 1.782, 9.999], [9.664, 9.34, 9.726], [5.759, 1.071, 5.781], [3.595, 9.379, 7.378], [5.547, 7.293, 12.189], [7.217, 3.086, 9.717], [9.48, 6.137, 7.001], [4.582, 5.006, 12.586], [8.721, 3.647, 7.352], [3.735, 7.748, 5.369], [1.703, 8.84, 9.577], [0.486, 8.895, 5.744], [0.987, 2.254, 10.313], [9.552, 6.99, 10.885], [1.92, 6.02, 6.549], [4.563, 8.34, 8.182], [10.178, 2.585, 12.674], [1.916, 9.595, 5.3], [7.69, 4.959, 18.051], [0.292, 7.362, 5.175], [6.421, 8.646, 12.481], [4.155, 2.923, 9.078], [8.717, 0.44, 5.876], [3.476, 9.358, 5.75], [0.119, 4.393, 5.592], [10.071, 3.192, 6.587], [0.775, 3.192, 11.611], [9.642, 1.796, 5.874], [0.574, 0.648, 8.374], [2.705, 8.973, 11.938], [1.051, 10.218, 14.174], [0.342, 4.678, 11.136], [8.234, 5.179, 7.488], [7.578, 8.738, 11.318], [5.866, 0.78, 7.377], [6.293, 6.018, 22.018], [8.216, 2.331, 18.805], [4.544, 7.131, 21.727], [4.916, 7.687, 16.276], [6.292, 4.645, 23.49], [3.481, 4.53, 16.72], [1.045, 3.354, 23.118], [9.949, 6.184, 16.234], [2.795, 4.645, 23.489], [6.351, 0.543, 19.852], [8.044, 8.604, 23.114], [4.804, 1.53, 15.51], [1.046, 9.859, 21.531], [5.172, 3.17, 16.703], [8.163, 0.132, 19.101], [10.02, 0.348, 19.824], [2.793, 6.018, 22.015], [2.793, 9.895, 23.49], [9.794, 0.771, 22.014], [9.794, 4.647, 23.491], [2.794, 2.204, 23.544], [6.294, 7.454, 23.543], [1.155, 9.438, 19.482], [1.045, 4.609, 21.534], [8.663, 4.129, 19.495], [9.626, 5.913, 19.933], [3.393, 1.164, 14.143], [8.409, 8.642, 18.771], [4.71, 5.806, 15.164], [8.042, 4.609, 21.535], [8.044, 3.354, 23.117], [6.25, 6.435, 19.887], [9.794, 2.206, 23.542], [2.793, 7.454, 23.54], [4.544, 1.882, 21.727], [9.794, 7.457, 23.542], [7.807, 0.28, 17.101], [0.689, 7.65, 18.688], [-0.072, 4.048, 18.411], [8.042, 9.859, 21.53], [1.736, 5.727, 17.24], [3.113, 8.638, 19.501], [6.943, 4.8, 14.078], [2.696, 3.378, 18.096], [8.043, 7.133, 21.726], [3.698, 0.9, 17.159], [4.333, 6.216, 17.627], [7.444, 10.041, 15.285], [2.81, 5.911, 19.933], [6.795, 1.528, 15.028], [1.953, 1.536, 17.88], [6.293, 0.768, 22.017], [6.978, 7.356, 16.389], [5.469, 8.39, 18.222], [9.793, 9.897, 23.483], [1.045, 8.604, 23.114], [4.543, 9.856, 21.533], [1.045, 1.886, 21.727], [7.385, 7.098, 18.348], [1.008, 5.714, 19.139], [4.545, 4.607, 21.532], [6.295, 2.204, 23.543], [6.294, 9.895, 23.489], [4.544, 8.602, 23.116], [2.055, 3.996, 15.354], [8.044, 1.885, 21.726], [2.793, 0.768, 22.018], [0.271, 4.292, 16.386], [1.043, 7.134, 21.725], [4.357, 7.066, 19.462], [9.793, 6.019, 22.018], [4.545, 3.353, 23.116], [4.177, 2.715, 12.078], [7.234, 8.379, 13.898], [0.921, 7.955, 16.482], [5.382, 9.779, 15.594], [5.405, 9.84, 12.759], [9.576, 8.722, 15.118], [4.491, 10.339, 19.089], [1.206, 10.031, 17.602], [4.842, 3.236, 14.183], [3.405, 9.499, 13.793], [1.28, 1.955, 14.315], [8.124, 2.747, 13.427], [9.062, 3.545, 15.48], [2.509, 0.698, 19.736], [7.452, 2.861, 16.832], [9.741, 5.828, 13.277], [8.398, 6.534, 14.761], [8.909, 0.436, 14.047], [5.842, 5.392, 10.412], [0.71, 2.119, 16.443]]}, "run_times": ["melt and quench of 2 cells with the learned potential PET-MAD, 64 runs (164 atoms): 2,638 to 8,267 s each on 4 vCPUs (AMD EPYC, Intel Xeon).", "r²SCAN relaxation, 128 runs (164 atoms): 107 to 719 s each on 16 vCPUs (AMD EPYC, Intel Xeon).", "HSE06 single point, 4 runs (164 atoms): 399 to 619 s each on 16 vCPUs (AMD EPYC, Intel Xeon)."]}